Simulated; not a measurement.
{"subject": "Diffusion of one Co adatom on Pd(100)", "series": ["Adatoms on Pd(100), in which the adatom changes", "Co adatoms on metals' fcc (100) faces, in which the substrate's metal changes"], "substrate": "The cell has Pd₈₀ and one adatom, in 10.96 × 10.96 Å at 90°, and is 23.2 Å high. It was cut from the fcc crystal (a = 3.875 Å in PBEsol), with close-packed rows along x, and its lowest 32 atoms are held. The clean slab was relaxed in each semilocal method, also from one random shake, which found nothing lower by over 0.02 eV. No other reconstruction was tried, whatever the real face does.", "method": {"PBEsol": "Plane-wave PAW in the DFT code, with a cutoff of 420 eV (the middle of a smooth one), 3 × 3 k-points centred on Γ, Gaussian smearing of 0.15 eV extrapolated to zero, and a dipole correction. Spin is collinear, with a free moment. Each site and saddle is converged to 0.03 eV/Å on DFT's own forces, and each saddle's DFT curvature along its path is negative or nearly zero, unless a doubt says otherwise. Forces had an SCF tolerance of 1e-6 eV an atom, which is looser than the default. Each energy had the default, and the program's search for lower electronic states. In a magnetic slab that search keeps the order of the slab's moments.", "r²SCAN+rVV10": "Converged in the same way at its own lattice constant (+0.4%), with a cutoff of 510 eV. Its points began at PBEsol's, and it had no search of its own for other sites or paths.", "RPBE": "Converged in the same way at its own lattice constant (+2.7%), with a cutoff of 420 eV. Its points began at PBEsol's, and it had no search of its own for other sites or paths.", "search": "The learned potential PET-OMat-S v1.0.0, corrected to this case's 25 PBEsol points, proposed the structures. From 5 unlike places it found 1 site and traced 1 path between sites, and 2 exchanges with one surface atom, of which DFT followed the lowest if it came within about 0.6 eV of the hops. Every energy here is DFT's, but which sites a saddle joins, and the stability of each point in other directions, rest on that corrected potential.", "left_out": "The energies have no zero-point or thermal part, and no spin–orbit coupling. The cell is neutral, and the surface has no defects but those named."}, "known_errors": ["Against 87 measured barriers on flat faces, mostly of metals, r²SCAN+rVV10's median error is 26% (0.08 eV), more often too high than too low, which misses our mark of 20%. Between cases that share an adatom or a substrate and differ by over 0.1 eV, it has the right order in 169 of 186 pairs, with a mean error of 47% of the mean difference. The measurements have errors too, and those of different laboratories sometimes differ severalfold. On the 67 that all three have, the median errors are 25% in r²SCAN+rVV10, 26% in PBEsol and 19% in RPBE.", "Against 26 measured adsorption energies of metal atoms, nearly all on metals, r²SCAN+rVV10's median error is 26% (0.53 eV; always guessing the measured median gives 15%), and it binds too strongly in 21. That misses our mark of 10%.", "A harder search from other starts, begun on another potential, was made for 24 random cases of this sort. It changed none of 31 barriers by over 0.03 eV, and 2 more had a value in only one of the searches. Rearranged structures are only met by chance, and it met one over 0.1 eV below the usual search's lowest in 1 of those cases. In one its lowest site was 1.6 eV (20%) higher.", "In 15 random cases on flat metals, two more layers with a finer k-mesh and more vacuum changed barriers by a mean of 0.01 eV (2% of their mean size) and at most 0.03 eV, and adsorption energies by a mean of 0.04 eV (1% or less of their mean size) and at most 0.14 eV. In 1 case the larger cell gave no barrier. In one more the two cells' lowest sites were unlike structures, 2.8 eV apart.", "In 11 random cases on flat metals, a wider cell changed barriers by a mean of 0.01 eV (3% of their mean size) and at most 0.07 eV, and adsorption energies by a mean of 0.04 eV (1% of their mean size) and at most 0.11 eV. In one more the two cells' lowest sites were unlike structures, 1.1 eV apart."], "meanings": "An adsorption energy is from the clean slab and the free atom, and is negative where the atom binds. A barrier for hopping is the highest saddle on the lowest route that was found from the adatom's lowest site to a copy of it, less that site's energy. A structure counts as rearranged, and not as a site, if an atom of the slab has left its place, or if the adatom lies over 2 Å below where it would touch the slab from above (by covalent radii). In an exchange the adatom takes a surface atom's place, and that atom becomes the adatom. Its barrier also counts from the lowest site.", "doubts": ["Some of these results are doubtful; see the notes after them."], "energies_eV": {"barrier for hopping, in the easiest direction": {"PBEsol": 1.094, "r²SCAN+rVV10": 0.941, "RPBE": 0.925}, "barrier for exchange with a surface atom": {"PBEsol": 0.594, "r²SCAN+rVV10": 0.752, "RPBE": 0.524}, "adsorption energy": {"PBEsol": -4.793, "r²SCAN+rVV10": -4.365, "RPBE": -3.597}}, "agreement_between_methods": ["The barrier for hopping spans 0.169 eV among these 3 methods, or 17% of their mean size.", "The adsorption energy spans 1.196 eV among these 3 methods, or 28% of their mean size.", "Of the easiest hop and exchange, exchange is lower in PBEsol, r²SCAN+rVV10 and RPBE.", "They agree on the sign of each energy that more than one of them gives."], "rates_per_second": {"about": "At 25, 100, 250 and 400 °C, for crossing one copy of that saddle from the site that its barrier counts from, by transition-state theory with no tunnelling or recrossing. Every method takes PBEsol's prefactors, which treat the adatom alone, on a held slab, as a quantum harmonic oscillator. The prefactors haven't been checked against measurements, and an error of 0.1 eV in a barrier changes a rate 49-fold at 25 °C and 5.6-fold at 400 °C.", "hopping, in the easiest direction": {"prefactor": "4.3e12, 4.3e12, 4.2e12, 4.2e12 (from vibrations of 5.1, 5.1 and 5.4 THz at the site, and 5.4 and 6.2 THz across the saddle)", "PBEsol": "1.4e-6, 7.2e-3, 1.2e2, 2.7e4", "r²SCAN+rVV10": "5.3e-4, 8.3e-1, 3.7e3, 3.8e5", "RPBE": "9.9e-4, 1.4e0, 5.2e3, 5.0e5", "fastest_over_slowest": "7.2e2, 1.9e2, 42, 18"}, "exchange with a surface atom": {"prefactor": "4.3e12, 4.3e12, 4.2e12, 4.2e12 (assumed to be that for hopping in the easiest direction, so these rates may be tenfold off or more)", "PBEsol": "3.9e2, 4.0e4, 8.0e6, 1.5e8", "r²SCAN+rVV10": "8.3e-1, 3.0e2, 2.4e5, 9.9e6", "RPBE": "6.0e3, 3.6e5, 3.8e7, 5.1e8", "fastest_over_slowest": "7.1e3, 1.2e3, 1.6e2, 51"}}, "routes_in_PBEsol": {"barrier for hopping, in the easiest direction": "Routes of this height span the whole plane. On the corrected potential one of them has 1 move, of 2.7 Å, and advances by (0.0, 2.7) Å.", "barrier for exchange with a surface atom": "On the corrected potential the Pd atom that is pushed out ends 3.6 Å from where the adatom was."}, "sites_and_saddles_in_PBEsol": {"lowest site": {"place": "a fourfold hollow", "nearest_neighbours_A": "4 Pd at 2.39", "height_over_the_clean_slab's_outermost_atom_A": 1.34, "most_displaced_atom_of_the_slab": "Pd, by 0.09 Å", "adatom's_Bader_charge_e": 0.42, "adatom's_Hirshfeld_moment_muB": 2.35, "cell's_moment_muB": 6.26, "change_in_the_work_function_eV": -0.2, "atoms_around_the_adatom_A": "Co 0.00 0.00 0.00; Pd -1.42 1.42 -1.28; Pd -1.42 -1.42 -1.28; Pd 1.42 -1.42 -1.28; Pd 1.43 1.42 -1.28; Pd 0.00 0.00 -3.18"}, "saddle of the hop": {"energy_over_the_lowest_site_eV": 1.094, "place": "a bridge", "nearest_neighbours_A": "2 Pd at 2.27", "height_over_the_clean_slab's_outermost_atom_A": 1.64, "most_displaced_atom_of_the_slab": "Pd, by 0.16 Å", "adatom's_Bader_charge_e": 0.39, "adatom's_Hirshfeld_moment_muB": 2.34, "cell's_moment_muB": 5.7, "change_in_the_work_function_eV": -0.33, "adatom's_rough_share_of_the_motion_along_the_path": 0.94, "atoms_around_the_adatom_A": "Co 0.00 0.00 0.00; Pd -1.53 0.00 -1.67; Pd 1.53 0.00 -1.67; Pd -1.37 2.72 -1.59; Pd 1.37 -2.72 -1.59; Pd 1.37 2.72 -1.59; Pd -1.37 -2.72 -1.59; Pd 0.00 1.37 -3.51; Pd 0.00 -1.37 -3.51"}, "saddle of the exchange": {"energy_over_the_lowest_site_eV": 0.594, "nearest_neighbours_A": "1 Pd at 2.27, 2 Pd at 2.31, 1 Pd at 2.41, 1 Pd at 2.55", "height_over_the_clean_slab's_outermost_atom_A": 0.45, "most_displaced_atom_of_the_slab": "Pd, by 1.21 Å, with its neighbours 1 Co at 2.27, 2 Pd at 2.50, 1 Pd at 2.75 Å", "adatom's_Bader_charge_e": 0.42, "adatom's_Hirshfeld_moment_muB": 2.14, "cell's_moment_muB": 6.29, "change_in_the_work_function_eV": 0.0, "adatom's_rough_share_of_the_motion_along_the_path": 0.44, "atoms_around_the_adatom_A": "Co 0.00 0.00 0.00; Pd -1.59 -1.59 0.31; Pd -1.09 2.00 -0.37; Pd 2.00 -1.09 -0.37; Pd 0.43 0.43 -2.33; Pd 1.78 1.78 -0.38; Pd -2.27 0.43 -2.23; Pd 0.43 -2.27 -2.23; Pd -2.26 -2.26 -2.27; Pd 0.43 3.16 -2.35; Pd 3.16 0.43 -2.35; Pd -3.86 -0.83 -0.42; Pd -0.83 -3.86 -0.42"}, "end of the exchange": {"nearest_neighbours_A": "1 Pd at 2.41, 2 Pd at 2.55, 2 Pd at 2.56, 2 Pd at 2.65, 2 Pd at 2.83", "height_over_the_clean_slab's_outermost_atom_A": -0.21, "most_displaced_atom_of_the_slab": "Pd, by 2.25 Å, with its neighbours 1 Co at 2.41, 2 Pd at 2.58, 1 Pd at 2.70 Å", "place": "in the place of the atom that it pushed out", "adatom's_Bader_charge_e": 0.47, "adatom's_Hirshfeld_moment_muB": 2.21, "cell's_moment_muB": 7.37, "change_in_the_work_function_eV": -0.2, "atoms_around_the_adatom_A": "Co 0.00 0.00 0.00; Pd -1.17 -1.17 1.76; Pd -1.37 -1.37 -1.65; Pd 1.35 1.35 -1.70; Pd 1.35 -1.38 -1.69; Pd -1.38 1.35 -1.69; Pd 2.64 -0.01 0.22; Pd -0.01 2.64 0.22; Pd -2.82 0.06 0.20; Pd 0.06 -2.82 0.20; Pd -0.02 -0.02 -3.63; Pd 2.73 2.73 0.22; Pd -2.75 -2.75 0.26; Pd -2.77 2.76 0.22; Pd 2.76 -2.77 0.22"}}, "clean_surface": {"work_function_eV": {"PBEsol": 5.24, "r²SCAN+rVV10": 5.14, "RPBE": 4.89}, "top_layer's_d_band_centre_from_the_Fermi_level_eV": {"PBEsol": {"Pd": -1.73}}, "largest_Hirshfeld_moment_of_an_atom_muB": {"PBEsol": 0.0, "r²SCAN+rVV10": 0.47, "RPBE": 0.32}}, "free_atom": {"moment_muB": {"PBEsol": 3.0, "r²SCAN+rVV10": 3.0, "RPBE": 3.0}}, "notes_on_the_results": {"doubts": ["The clean slab is magnetic in r²SCAN+rVV10 (up to 0.47 μB on an atom) and RPBE (up to 0.32 μB on an atom), but not in PBEsol. That magnetism may be an error of the functional, which its values then carry."]}, "run_times": ["r²SCAN+rVV10 relaxation of a bulk metal in the DFT code (1 atoms): 9 s on 8 vCPUs (AMD EPYC).", "r²SCAN+rVV10 relaxation of a clean slab (80 atoms): 1,175 s on 16 vCPUs (AMD EPYC).", "PBEsol relaxation of a bulk metal in the DFT code (1 atoms): 7 s on 8 vCPUs (AMD EPYC).", "PBEsol relaxation of a clean slab, 2 runs (80 atoms): 53 to 284 s each on 16 vCPUs (AMD EPYC).", "search for sites and paths on the learned potential PET-OMat-S v1.0.0 (81 atoms): 127 s on 8 vCPUs (AMD EPYC).", "PBEsol single points that steer the search in the DFT code, 5 runs (81 atoms): 101 to 386 s each on 16 vCPUs (AMD EPYC, Intel Xeon).", "search for sites and paths on the learned potential PET-OMat-S v1.0.0, corrected to the DFT points so far, 4 runs (81 atoms): 123 to 195 s each on 8 vCPUs (AMD EPYC, Intel Xeon).", "PBEsol points that settle a minimum, and its search for lower states, in the DFT code, 3 runs (81 atoms): 497 to 1,212 s each on 16 vCPUs (AMD EPYC, Intel Xeon).", "PBEsol points that settle a saddle, and its search for lower states, in the DFT code, 2 runs (81 atoms): 538 to 840 s each on 16 vCPUs (Intel Xeon).", "PBEsol single point of a clean slab, with the search for lower states, in the DFT code (80 atoms): 264 s on 16 vCPUs (AMD EPYC).", "PBEsol states of a free atom in the DFT code (1 atoms): 26 s on 8 vCPUs (AMD EPYC).", "PBEsol single points for the adatom's vibrations in the DFT code, 2 runs (81 atoms): 738 to 753 s each on 16 vCPUs (AMD EPYC, Intel Xeon).", "r²SCAN+rVV10 single point of a clean slab, with the search for lower states, in the DFT code (80 atoms): 746 s on 16 vCPUs (Intel Xeon).", "r²SCAN+rVV10 states of a free atom in the DFT code (1 atoms): 152 s on 8 vCPUs (AMD EPYC).", "r²SCAN+rVV10 points that settle a minimum, and its search for lower states, in the DFT code (81 atoms): 1,021 s on 16 vCPUs (Intel Xeon).", "r²SCAN+rVV10 points that settle a saddle, and its search for lower states, in the DFT code, 2 runs (81 atoms): 2,186 to 2,616 s each on 16 vCPUs (AMD EPYC, Intel Xeon).", "RPBE relaxation of a bulk metal in the DFT code (1 atoms): 12 s on 8 vCPUs (AMD EPYC).", "RPBE relaxation of a clean slab, 2 runs (80 atoms): 61 to 484 s each on 16 vCPUs (AMD EPYC).", "RPBE single point of a clean slab, with the search for lower states, in the DFT code (80 atoms): 442 s on 16 vCPUs (AMD EPYC).", "RPBE states of a free atom in the DFT code (1 atoms): 30 s on 8 vCPUs (AMD EPYC).", "RPBE points that settle a minimum, and its search for lower states, in the DFT code (81 atoms): 533 s on 16 vCPUs (AMD EPYC).", "RPBE points that settle a saddle, and its search for lower states, in the DFT code, 2 runs (81 atoms): 1,416 to 2,408 s each on 16 vCPUs (AMD EPYC, Intel Xeon)."]}